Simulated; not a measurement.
{"material": "amorphous Y₀.₆Ga₀.₄O₁.₅ on Si", "family": "amorphous insulators on silicon, germanium and other cubic channels", "design": {"channel": "Si", "host": "Y", "guest": "Ga", "share": 0.4, "nitrogen": 0}, "what": "one periodic stack of amorphous Y₀.₆Ga₀.₄O₁.₅ and Si(001), with two interfaces", "formula": "Ga19Y29O88Si88", "method": "A stack is periodic, with two abrupt interfaces on Si(001), and has no native oxide, interlayer, hydrogen or fixed charge. The insulator has just enough extra anions to take the electrons of the faces' cut bonds. The insulator was melted and quenched between the faces by the learned potential PET-MAD, with every mass set to 25 u, under restraints that keep the channel whole, its back bonds free of anions, the anions apart and the film unpolarised. Then r²SCAN relaxed it for up to about eight steps at one k-point, with the channel's inner planes held, and lined up the two sides by the potentials at their atoms. The insulator's edges are medians over 6 cells of the glass alone, which PET-MAD quenched and r²SCAN relaxed. They are from PBE0 with 1/ε∞ of exact exchange, in one snapshot of PET-MAD's zero-point and 300 K vibrations. The channel's edges are HSE06's at r²SCAN's lattice, with the valence edge raised as spin–orbit coupling raises r²SCAN's. The code is our DFT code, but for the channel's lattice and spin–orbit shift and the glass's ε∞, which are VASP's.", "check_against_measurements": {"summary": "This method failed its check, against internal photoemission from one group on 12 channels and photoemission from seven groups on silicon. Between channels, a change in the insulator's conduction edge over the channel's valence edge was 0.68 eV off (root mean square), where 0.5 was allowed and predicting no change gives 0.70. A change of insulator was 0.69 eV off for electrons, against 0.64, and 0.87 for holes, against 0.92. Without silica, both were about twice as far off as predicting no change. Against internal photoemission, the conduction edges of insulators other than silica lay 0.5 eV too low on silicon, on average, and 0.5 eV too high on germanium. Barriers for holes were 0.7 eV too high on average, and Al₂O₃'s and HfO₂'s on silicon 0.9 to 2.3 eV too high. Nine of the alloy channels weren't compared, SiGe among them. The channel's gap, which the barrier for electrons subtracts, is unchecked, as are the density, the permittivity and the bonds.", "properties": {}}, "caveats": ["The potential feels no long-range field, and it sets where the ions near the interface end up, and so the interface's dipole. Melting eight pairs again in r²SCAN moved their mean barriers by up to 0.7 eV, and the standard errors leave that out.", "A stack has a gap if r²SCAN gives it over 0.3 eV at its one k-point. The others are averaged in, and the mean is unsound if they are the majority.", "By our own rule, a cell is partly crystallised if its cations' strongest Bragg peak is over half a perfect crystal's. Glassy ones have 0.15 to 0.4 of it, and some lie between.", "The hybrid's gaps of these glasses can miss those of real films by about 2 eV either way. Silica's is 9.9 eV against a measured 8.9 (Afanas'ev and Stesmans, 2000)."], "against_photoemission": "This very pair wasn't compared. In the check's Y₂O₃ on Si, the insulator's conduction edge over the channel's valence edge is 0.13 eV below the median of 2 series of measurements (whose values span 0.4 eV), and the barrier for holes is 0.14 eV below the median of 2 series of measurements (whose values span 0.8 eV). This design may miss by another amount.", "this_stack": {"electron_barrier_ev": 0.748, "hole_barrier_ev": 3.616, "r2scan_gap_at_one_k_point_ev": 1.107}, "mean_of_all_stacks": {"electron_barrier_ev": 1.019, "hole_barrier_ev": 3.346, "percent_with_a_gap": 100.0}, "partly_crystallised": false, "strongest_bragg_peak_of_the_cations": 0.224, "mean_atom_of_the_channel_faces": {"bonds_to_insulator_anions": 2.0, "bonds_to_insulator_cations": 0.0, "bonds_along_the_face": 0.0, "share_with_under_four_bonds": 0.0}, "largest_force_left_ev_angstrom": 0.128, "quench_ps": 14.4, "structure_from_learned_potential": {"lattice_angstrom": [[10.88, 0.0, 0.0], [0.0, 10.88, 0.0], [0.0, 0.0, 32.126]], "sites_fractional": [["Si", 0.9691, 0.987, 0.43], ["Si", 0.2824, 0.266, 0.4265], ["Si", 0.9765, 0.4806, 0.4291], ["Si", 0.2661, 0.7743, 0.4214], ["Si", 0.4702, 0.9814, 0.4205], ["Si", 0.7597, 0.272, 0.4215], ["Si", 0.5012, 0.4637, 0.4298], ["Si", 0.7654, 0.7762, 0.4244], ["Si", 0.1289, 0.3753, 0.3875], ["Si", 0.3709, 0.1266, 0.3789], ["Si", 0.1192, 0.8847, 0.3835], ["Si", 0.3846, 0.621, 0.3872], ["Si", 0.6232, 0.3743, 0.3781], ["Si", 0.8731, 0.1258, 0.3831], ["Si", 0.622, 0.8765, 0.3813], ["Si", 0.8774, 0.6284, 0.3845], ["Si", 0.0034, 0.2514, 0.3414], ["Si", 0.2444, 0.0014, 0.3384], ["Si", 0.0015, 0.7519, 0.3404], ["Si", 0.2514, 0.5021, 0.3424], ["Si", 0.4996, 0.2475, 0.3374], ["Si", 0.7486, 0.0023, 0.3394], ["Si", 0.5005, 0.745, 0.3401], ["Si", 0.7523, 0.5046, 0.3395], ["Si", 0.125, 0.125, 0.2963], ["Si", 0.375, 0.375, 0.2963], ["Si", 0.125, 0.625, 0.2963], ["Si", 0.375, 0.875, 0.2963], ["Si", 0.625, 0.125, 0.2963], ["Si", 0.875, 0.375, 0.2963], ["Si", 0.625, 0.625, 0.2963], ["Si", 0.875, 0.875, 0.2963], ["Si", 0.0, 0.0, 0.254], ["Si", 0.25, 0.25, 0.254], ["Si", 0.0, 0.5, 0.254], ["Si", 0.25, 0.75, 0.254], ["Si", 0.5, 0.0, 0.254], ["Si", 0.75, 0.25, 0.254], ["Si", 0.5, 0.5, 0.254], ["Si", 0.75, 0.75, 0.254], ["Si", 0.125, 0.375, 0.2117], ["Si", 0.375, 0.125, 0.2117], ["Si", 0.125, 0.875, 0.2117], ["Si", 0.375, 0.625, 0.2117], ["Si", 0.625, 0.375, 0.2117], ["Si", 0.875, 0.125, 0.2117], ["Si", 0.625, 0.875, 0.2117], ["Si", 0.875, 0.625, 0.2117], ["Si", 0.0, 0.25, 0.1693], ["Si", 0.25, 0.0, 0.1693], ["Si", 0.0, 0.75, 0.1693], ["Si", 0.25, 0.5, 0.1693], ["Si", 0.5, 0.25, 0.1693], ["Si", 0.75, 0.0, 0.1693], ["Si", 0.5, 0.75, 0.1693], ["Si", 0.75, 0.5, 0.1693], ["Si", 0.125, 0.125, 0.127], ["Si", 0.375, 0.375, 0.127], ["Si", 0.125, 0.625, 0.127], ["Si", 0.375, 0.875, 0.127], ["Si", 0.625, 0.125, 0.127], ["Si", 0.875, 0.375, 0.127], ["Si", 0.625, 0.625, 0.127], ["Si", 0.875, 0.875, 0.127], ["Si", 0.0103, 0.9919, 0.0843], ["Si", 0.2499, 0.2476, 0.083], ["Si", 0.002, 0.5015, 0.0847], ["Si", 0.2496, 0.7482, 0.0833], ["Si", 0.4972, 0.0037, 0.0829], ["Si", 0.7509, 0.2468, 0.0859], ["Si", 0.5048, 0.4998, 0.0844], ["Si", 0.7438, 0.7504, 0.0841], ["Si", 0.1326, 0.3838, 0.0415], ["Si", 0.3674, 0.1193, 0.0372], ["Si", 0.1265, 0.864, 0.0365], ["Si", 0.3844, 0.6301, 0.0424], ["Si", 0.6268, 0.3681, 0.0426], ["Si", 0.883, 0.1225, 0.0471], ["Si", 0.6247, 0.8817, 0.0406], ["Si", 0.8651, 0.6167, 0.0434], ["Si", 0.9921, 0.2611, 0.0062], ["Si", 0.2705, 0.9665, 0.9909], ["Si", 0.963, 0.7573, 0.0004], ["Si", 0.2851, 0.4873, 0.9994], ["Si", 0.4821, 0.2683, 0.0003], ["Si", 0.7789, 0.988, 0.0028], ["Si", 0.4908, 0.7687, 0.9971], ["Si", 0.7734, 0.4632, 0.9991], ["O", 0.1306, 0.9019, 0.5402], ["O", 0.2199, 0.0027, 0.9448], ["O", 0.4741, 0.3315, 0.5415], ["Y", 0.7726, 0.6691, 0.913], ["Y", 0.5564, 0.0464, 0.8223], ["O", 0.7346, 0.4932, 0.9508], ["O", 0.3485, 0.2209, 0.674], ["O", 0.1317, 0.9883, 0.8569], ["O", 0.9053, 0.1255, 0.8949], ["O", 0.9801, 0.0627, 0.785], ["Y", 0.2925, 0.8935, 0.8891], ["Ga", 0.5257, 0.0324, 0.5153], ["O", 0.3711, 0.8768, 0.4372], ["O", 0.3908, 0.3651, 0.439], ["Y", 0.0936, 0.4445, 0.5361], ["Y", 0.0505, 0.0334, 0.7198], ["Y", 0.518, 0.7158, 0.8246], ["O", 0.6793, 0.5724, 0.6399], ["Y", 0.1934, 0.2621, 0.6382], ["O", 0.76, 0.3562, 0.5365], ["O", 0.0584, 0.1962, 0.9682], ["O", 0.4516, 0.7391, 0.529], ["O", 0.4787, 0.008, 0.7566], ["O", 0.7117, 0.2259, 0.467], ["Y", 0.2413, 0.7381, 0.5238], ["Y", 0.9948, 0.4167, 0.831], ["Ga", 0.0088, 0.7731, 0.6868], ["O", 0.6607, 0.8562, 0.8147], ["O", 0.849, 0.1114, 0.7168], ["O", 0.4981, 0.2495, 0.8061], ["Y", 0.2426, 0.58, 0.6338], ["Y", 0.5947, 0.6599, 0.7176], ["Y", 0.9968, 0.4465, 0.7156], ["O", 0.1727, 0.4585, 0.6819], ["Y", 0.0271, 0.9344, 0.5958], ["Y", 0.084, 0.5617, 0.9165], ["O", 0.8153, 0.8638, 0.8947], ["Y", 0.8278, 0.3054, 0.9142], ["O", 0.0421, 0.2463, 0.5363], ["O", 0.3712, 0.0261, 0.5377], ["O", 0.9252, 0.7715, 0.796], ["Ga", 0.5053, 0.2022, 0.6509], ["O", 0.9691, 0.6816, 0.9568], ["O", 0.6683, 0.6098, 0.7801], ["Y", 0.1721, 0.0918, 0.518], ["O", 0.2243, 0.0688, 0.7635], ["O", 0.1229, 0.826, 0.7301], ["Y", 0.1074, 0.1597, 0.9051], ["O", 0.1922, 0.7253, 0.4608], ["O", 0.2602, 0.5483, 0.9538], ["O", 0.8739, 0.7685, 0.6003], ["O", 0.9851, 0.5183, 0.4792], ["O", 0.8626, 0.3778, 0.6696], ["O", 0.0454, 0.1976, 0.6779], ["O", 0.2435, 0.4086, 0.5929], ["Ga", 0.7719, 0.0238, 0.9057], ["O", 0.8697, 0.8722, 0.9906], ["O", 0.2374, 0.1984, 0.4675], ["O", 0.1309, 0.632, 0.5695], ["Ga", 0.5198, 0.5034, 0.6393], ["Ga", 0.3719, 0.4527, 0.552], ["O", 0.2102, 0.7226, 0.7982], ["Y", 0.4702, 0.5526, 0.9191], ["O", 0.196, 0.0815, 0.6017], ["Ga", 0.4646, 0.7529, 0.5867], ["O", 0.7713, 0.1771, 0.6265], ["O", 0.9193, 0.498, 0.5797], ["O", 0.631, 0.1083, 0.8839], ["Ga", 0.7223, 0.694, 0.6009], ["O", 0.7044, 0.7082, 0.466], ["Ga", 0.8734, 0.208, 0.6703], ["O", 0.1877, 0.4899, 0.8597], ["O", 0.5773, 0.1784, 0.7016], ["O", 0.386, 0.6963, 0.8807], ["O", 0.9281, 0.6227, 0.8735], ["O", 0.4958, 0.0634, 0.6178], ["O", 0.5643, 0.3475, 0.6283], ["O", 0.4303, 0.579, 0.5961], ["Ga", 0.6106, 0.2981, 0.5121], ["O", 0.1302, 0.2465, 0.8374], ["O", 0.6401, 0.1416, 0.5393], ["Y", 0.6197, 0.4263, 0.8288], ["Ga", 0.8587, 0.178, 0.7731], ["Y", 0.4021, 0.1955, 0.7417], ["Ga", 0.1258, 0.0972, 0.8111], ["Y", 0.2991, 0.5361, 0.7511], ["O", 0.5421, 0.2194, 0.9578], ["O", 0.4391, 0.72, 0.7534], ["O", 0.0774, 0.689, 0.644], ["O", 0.3274, 0.8318, 0.6047], ["O", 0.2698, 0.522, 0.5152], ["O", 0.6052, 0.8119, 0.612], ["Y", 0.8656, 0.164, 0.5172], ["Y", 0.6643, 0.0188, 0.7276], ["O", 0.7139, 0.817, 0.7268], ["O", 0.9828, 0.9264, 0.6663], ["O", 0.6211, 0.5984, 0.8726], ["O", 0.7943, 0.3724, 0.8519], ["O", 0.9975, 0.0581, 0.4736], ["Y", 0.9849, 0.8254, 0.8587], ["Y", 0.6914, 0.0125, 0.5903], ["O", 0.5909, 0.4658, 0.4718], ["O", 0.7433, 0.0582, 0.9607], ["O", 0.1532, 0.7424, 0.8844], ["O", 0.3936, 0.3864, 0.9857], ["Ga", 0.4958, 0.2067, 0.9037], ["Ga", 0.6138, 0.7543, 0.5129], ["Y", 0.3261, 0.3345, 0.8348], ["O", 0.6375, 0.9096, 0.5308], ["O", 0.8794, 0.3544, 0.9879], ["Ga", 0.2572, 0.6372, 0.8459], ["O", 0.2972, 0.3498, 0.7659], ["O", 0.8556, 0.3854, 0.4367], ["O", 0.5579, 0.6966, 0.9589], ["Ga", 0.3476, 0.0025, 0.5949], ["O", 0.7147, 0.1075, 0.7863], ["O", 0.9224, 0.3311, 0.7705], ["Ga", 0.7618, 0.7646, 0.7807], ["Y", 0.7785, 0.5214, 0.4979], ["Y", 0.3188, 0.8804, 0.7675], ["O", 0.3483, 0.1556, 0.882], ["O", 0.6942, 0.6381, 0.547], ["Ga", 0.054, 0.6971, 0.7668], ["O", 0.8812, 0.03, 0.5666], ["O", 0.8664, 0.8782, 0.4407], ["O", 0.4956, 0.3732, 0.8842], ["O", 0.382, 0.864, 0.978], ["O", 0.4319, 0.5584, 0.6845], ["Ga", 0.9851, 0.6422, 0.5972], ["O", 0.9462, 0.6497, 0.7193], ["O", 0.0082, 0.3709, 0.9028], ["Y", 0.7648, 0.3816, 0.6088], ["O", 0.5256, 0.0508, 0.4602], ["O", 0.4019, 0.899, 0.8309], ["O", 0.0909, 0.5284, 0.7732], ["O", 0.4023, 0.5332, 0.8145]]}, "structure_after_r2scan": {"lattice_angstrom": [[10.88, 0.0, 0.0], [0.0, 10.88, 0.0], [0.0, 0.0, 32.126]], "sites_fractional": [["Si", 0.9696, 0.9836, 0.4278], ["Si", 0.2799, 0.2637, 0.425], ["Si", 0.9777, 0.4787, 0.4274], ["Si", 0.2692, 0.7734, 0.4207], ["Si", 0.471, 0.9824, 0.4192], ["Si", 0.7612, 0.2689, 0.4199], ["Si", 0.4985, 0.4598, 0.4277], ["Si", 0.7661, 0.7747, 0.4214], ["Si", 0.1294, 0.3752, 0.3865], ["Si", 0.3703, 0.1257, 0.378], ["Si", 0.1212, 0.8824, 0.3832], ["Si", 0.3862, 0.6203, 0.387], ["Si", 0.6232, 0.3712, 0.3772], ["Si", 0.8753, 0.1241, 0.3821], ["Si", 0.6221, 0.8772, 0.3803], ["Si", 0.8786, 0.6266, 0.3832], ["Si", 0.0037, 0.2516, 0.3407], ["Si", 0.2443, 0.0003, 0.3378], ["Si", 0.0022, 0.752, 0.3397], ["Si", 0.2527, 0.5023, 0.3419], ["Si", 0.4986, 0.2464, 0.3366], ["Si", 0.7491, 0.0022, 0.3387], ["Si", 0.5002, 0.745, 0.3396], ["Si", 0.752, 0.5029, 0.3388], ["Si", 0.125, 0.125, 0.2963], ["Si", 0.375, 0.375, 0.2963], ["Si", 0.125, 0.625, 0.2963], ["Si", 0.375, 0.875, 0.2963], ["Si", 0.625, 0.125, 0.2963], ["Si", 0.875, 0.375, 0.2963], ["Si", 0.625, 0.625, 0.2963], ["Si", 0.875, 0.875, 0.2963], ["Si", 0.0, 0.0, 0.254], ["Si", 0.25, 0.25, 0.254], ["Si", 0.0, 0.5, 0.254], ["Si", 0.25, 0.75, 0.254], ["Si", 0.5, 0.0, 0.254], ["Si", 0.75, 0.25, 0.254], ["Si", 0.5, 0.5, 0.254], ["Si", 0.75, 0.75, 0.254], ["Si", 0.125, 0.375, 0.2117], ["Si", 0.375, 0.125, 0.2117], ["Si", 0.125, 0.875, 0.2117], ["Si", 0.375, 0.625, 0.2117], ["Si", 0.625, 0.375, 0.2117], ["Si", 0.875, 0.125, 0.2117], ["Si", 0.625, 0.875, 0.2117], ["Si", 0.875, 0.625, 0.2117], ["Si", 0.0, 0.25, 0.1693], ["Si", 0.25, 0.0, 0.1693], ["Si", 0.0, 0.75, 0.1693], ["Si", 0.25, 0.5, 0.1693], ["Si", 0.5, 0.25, 0.1693], ["Si", 0.75, 0.0, 0.1693], ["Si", 0.5, 0.75, 0.1693], ["Si", 0.75, 0.5, 0.1693], ["Si", 0.125, 0.125, 0.127], ["Si", 0.375, 0.375, 0.127], ["Si", 0.125, 0.625, 0.127], ["Si", 0.375, 0.875, 0.127], ["Si", 0.625, 0.125, 0.127], ["Si", 0.875, 0.375, 0.127], ["Si", 0.625, 0.625, 0.127], ["Si", 0.875, 0.875, 0.127], ["Si", 0.0079, 0.9935, 0.0839], ["Si", 0.25, 0.2477, 0.0828], ["Si", 0.0008, 0.5024, 0.0849], ["Si", 0.2486, 0.7495, 0.0831], ["Si", 0.4961, 0.0043, 0.0829], ["Si", 0.7502, 0.2474, 0.086], ["Si", 0.503, 0.5014, 0.0845], ["Si", 0.7435, 0.7499, 0.0844], ["Si", 0.1301, 0.3839, 0.0419], ["Si", 0.3681, 0.121, 0.0362], ["Si", 0.1249, 0.8656, 0.036], ["Si", 0.3825, 0.6308, 0.0418], ["Si", 0.6255, 0.3699, 0.0431], ["Si", 0.8788, 0.1226, 0.0463], ["Si", 0.622, 0.8795, 0.0412], ["Si", 0.8646, 0.6176, 0.0432], ["Si", 0.989, 0.2627, 0.0066], ["Si", 0.2694, 0.9684, 0.9911], ["Si", 0.9598, 0.7593, 0.0001], ["Si", 0.2814, 0.4875, 0.9999], ["Si", 0.4832, 0.2724, 0.9999], ["Si", 0.7727, 0.986, 0.003], ["Si", 0.4886, 0.7701, 0.9964], ["Si", 0.7708, 0.4643, 0.9995], ["O", 0.1316, 0.892, 0.5383], ["O", 0.2168, 0.0055, 0.9449], ["O", 0.4771, 0.3268, 0.5402], ["Y", 0.7624, 0.6679, 0.9135], ["Y", 0.537, 0.0518, 0.8236], ["O", 0.7284, 0.4925, 0.951], ["O", 0.3348, 0.2167, 0.6707], ["O", 0.1211, 0.984, 0.8573], ["O", 0.895, 0.1242, 0.8964], ["O", 0.9685, 0.0615, 0.7853], ["Y", 0.2828, 0.889, 0.8907], ["Ga", 0.5267, 0.0327, 0.5134], ["O", 0.3723, 0.878, 0.4364], ["O", 0.3888, 0.3619, 0.4376], ["Y", 0.0934, 0.4357, 0.5353], ["Y", 0.0392, 0.0313, 0.7198], ["Y", 0.5039, 0.7144, 0.8262], ["O", 0.6857, 0.559, 0.6318], ["Y", 0.1822, 0.2391, 0.6313], ["O", 0.7625, 0.3602, 0.5348], ["O", 0.0554, 0.1985, 0.9684], ["O", 0.4555, 0.7297, 0.5265], ["O", 0.4624, 0.0096, 0.7575], ["O", 0.7167, 0.2248, 0.4664], ["Y", 0.2437, 0.728, 0.5234], ["Y", 0.9821, 0.4166, 0.8331], ["Ga", 0.0116, 0.7697, 0.6857], ["O", 0.6422, 0.8583, 0.814], ["O", 0.8389, 0.1079, 0.7172], ["O", 0.4873, 0.2557, 0.8034], ["Y", 0.2484, 0.5712, 0.6354], ["Y", 0.5736, 0.6621, 0.7198], ["Y", 0.9873, 0.4466, 0.717], ["O", 0.1727, 0.4842, 0.6906], ["Y", 0.0248, 0.9194, 0.5934], ["Y", 0.0733, 0.5561, 0.9186], ["O", 0.8074, 0.861, 0.8933], ["Y", 0.8127, 0.3031, 0.9148], ["O", 0.046, 0.2347, 0.5376], ["O", 0.3719, 0.0224, 0.5355], ["O", 0.9087, 0.7699, 0.7961], ["Ga", 0.4945, 0.1977, 0.6496], ["O", 0.9621, 0.6834, 0.9563], ["O", 0.651, 0.61, 0.7809], ["Y", 0.172, 0.0814, 0.5151], ["O", 0.2108, 0.0686, 0.7635], ["O", 0.1138, 0.8254, 0.7315], ["Y", 0.0922, 0.1562, 0.9058], ["O", 0.197, 0.7232, 0.4605], ["O", 0.2522, 0.544, 0.9537], ["O", 0.8815, 0.7537, 0.5991], ["O", 0.9865, 0.5113, 0.4782], ["O", 0.8563, 0.3725, 0.671], ["O", 0.0408, 0.1919, 0.6764], ["O", 0.2453, 0.3993, 0.5941], ["Ga", 0.7638, 0.0198, 0.9059], ["O", 0.8665, 0.8739, 0.9896], ["O", 0.2341, 0.1964, 0.4663], ["O", 0.1324, 0.6227, 0.5685], ["Ga", 0.5261, 0.4976, 0.6365], ["Ga", 0.3723, 0.4448, 0.5521], ["O", 0.1866, 0.73, 0.8029], ["Y", 0.4617, 0.551, 0.9211], ["O", 0.1953, 0.0643, 0.5994], ["Ga", 0.4701, 0.7431, 0.5838], ["O", 0.7724, 0.1699, 0.6254], ["O", 0.9384, 0.4751, 0.5861], ["O", 0.6298, 0.112, 0.8829], ["Ga", 0.7277, 0.6878, 0.5967], ["O", 0.7027, 0.7065, 0.4626], ["Ga", 0.8671, 0.204, 0.6709], ["O", 0.1749, 0.4862, 0.8608], ["O", 0.5624, 0.1728, 0.7008], ["O", 0.3749, 0.6929, 0.882], ["O", 0.919, 0.6167, 0.8735], ["O", 0.4921, 0.0577, 0.6163], ["O", 0.5633, 0.339, 0.6278], ["O", 0.4321, 0.571, 0.5937], ["Ga", 0.6145, 0.2966, 0.5111], ["O", 0.1223, 0.2425, 0.8387], ["O", 0.6434, 0.1398, 0.5381], ["Y", 0.6081, 0.4266, 0.8289], ["Ga", 0.8466, 0.1765, 0.7739], ["Y", 0.3869, 0.1951, 0.7406], ["Ga", 0.1137, 0.0943, 0.8119], ["Y", 0.2768, 0.5332, 0.7516], ["O", 0.5463, 0.2317, 0.9564], ["O", 0.416, 0.7175, 0.7532], ["O", 0.0886, 0.6913, 0.6431], ["O", 0.333, 0.8216, 0.6014], ["O", 0.27, 0.511, 0.5149], ["O", 0.6104, 0.8047, 0.6088], ["Y", 0.8676, 0.1566, 0.5162], ["Y", 0.65, 0.0182, 0.7296], ["O", 0.6963, 0.8167, 0.7273], ["O", 0.983, 0.9225, 0.6648], ["O", 0.6101, 0.5976, 0.873], ["O", 0.7811, 0.3716, 0.8525], ["O", 0.997, 0.0529, 0.4722], ["Y", 0.9784, 0.8169, 0.8589], ["Y", 0.6894, 0.0095, 0.5893], ["O", 0.5888, 0.4621, 0.4696], ["O", 0.7275, 0.0496, 0.9605], ["O", 0.1432, 0.7381, 0.8879], ["O", 0.3914, 0.3886, 0.9852], ["Ga", 0.4944, 0.2071, 0.9034], ["Ga", 0.616, 0.7534, 0.5097], ["Y", 0.3158, 0.333, 0.8348], ["O", 0.6352, 0.9082, 0.5287], ["O", 0.8759, 0.3553, 0.9874], ["Ga", 0.2441, 0.6341, 0.8476], ["O", 0.281, 0.3469, 0.7662], ["O", 0.8555, 0.3847, 0.434], ["O", 0.5548, 0.7006, 0.9571], ["Ga", 0.349, 0.9909, 0.592], ["O", 0.7007, 0.109, 0.7869], ["O", 0.9128, 0.3291, 0.7715], ["Ga", 0.7458, 0.7667, 0.7814], ["Y", 0.7755, 0.5187, 0.4919], ["Y", 0.3029, 0.88, 0.77], ["O", 0.3594, 0.1445, 0.8768], ["O", 0.7038, 0.6388, 0.5423], ["Ga", 0.0393, 0.6983, 0.7675], ["O", 0.8788, 0.0184, 0.5647], ["O", 0.8667, 0.8755, 0.4386], ["O", 0.4846, 0.3733, 0.8836], ["O", 0.3799, 0.8655, 0.9769], ["O", 0.4358, 0.5584, 0.6802], ["Ga", 0.9927, 0.6273, 0.5995], ["O", 0.9405, 0.6497, 0.7177], ["O", 0.9943, 0.3663, 0.9026], ["Y", 0.7676, 0.3734, 0.6076], ["O", 0.5241, 0.0567, 0.4585], ["O", 0.3905, 0.8955, 0.8321], ["O", 0.0757, 0.5303, 0.7755], ["O", 0.3843, 0.5346, 0.8152]]}, "definitions": "The barrier for holes is the channel's valence edge less the insulator's, and that for electrons is the insulator's conduction edge less the channel's. By our own rule, the glass's valence edge passes over one filled level for every 20 anions, which in oxides usually puts it 0.2 to 0.7 eV under the highest, and with nitrogen can put it further. Its conduction edge passes over up to as many empty levels that are spread over fewer than ten atoms.", "run_times": ["r²SCAN and HSE06 on the channel's crystal in our DFT code (8 atoms): 26 s on 16 vCPUs (Intel Xeon).", "melt, quench and vibrations of the glass with PET-MAD, 6 runs (105 atoms): 2,072 to 2,583 s each on 4 vCPUs (AMD EPYC).", "r²SCAN relaxation of the glass in our DFT code, 6 runs (105 atoms): 153 to 570 s each on 16 vCPUs (AMD EPYC, Intel Xeon).", "levels of the glass in our DFT code, once with HSE06 and twice with dielectric-dependent PBE0, 6 runs (105 atoms): 259 to 563 s each on 16 vCPUs (AMD EPYC, Intel Xeon).", "melt and quench of the insulator on the channel with PET-MAD, 10 runs (224 atoms): 663 to 2,727 s each on 16 vCPUs (AMD EPYC, Intel Xeon).", "r²SCAN relaxation of the stack in our DFT code, 10 runs (224 atoms): 128 to 267 s each on 16 vCPUs (AMD EPYC, Intel Xeon)."]}